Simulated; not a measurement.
{"formula": "Cu2Ge(PO4)2(OH)2·4H2O", "space_group": "P2_1/c", "property": "altermagnetism and spin splitting", "method": {"name": "r²SCAN+U (U = 3 eV on Cu)", "program": "dft", "known_error": "Its classing of a given order agreed with a second analysis for all 137 antiferromagnets in our tests, so it is as sure as the calculated order and structure."}, "notes": ["These values belong to the calculated collinear order, which may well not be the real one, and another order would have others.", "In the calculated order, spins are opposed in all of the Cu–Cu pairs at 4.24 Å and in none at 5.09 Å. The real crystal's pattern can be another.", "The remaining notes are on the crystal's structure and ground state.", "In our tests on ten oxides and oxychlorides of divalent Cu, the gap in r²SCAN with a U missed measured ones by 0.4 eV on average, and was from 1.0 too narrow to 0.4 too wide.", "r²SCAN+U can choose the wrong magnetic order, or give one to a crystal that really has none."], "caution": "Some of these results are doubtful; see the notes after them.", "values": {"is_altermagnet": false, "largest_spin_moment_within_a_sphere_μB": 0.77, "best_other_order_less_best_altermagnet_meV_per_magnetic_atom": -0.2}, "structure": {"cell": {"a": 5.094, "b": 8.428, "c": 13.289, "beta": 111.03}, "sites": [["Cu", "4e", 0.0288, 0.0515, 0.2664], ["Ge", "2a", 0, 0, 0], ["H", "4e", 0.0068, 0.1288, 0.4417], ["H", "4e", 0.2605, 0.7363, 0.8854], ["H", "4e", 0.2979, 0.5814, 0.1287], ["H", "4e", 0.3527, 0.0406, 0.1685], ["H", "4e", 0.4472, 0.7017, 0.8189], ["P", "4e", 0.4003, 0.1743, 0.9018], ["O", "4e", 0.0991, 0.5497, 0.1105], ["O", "4e", 0.1505, 0.0654, 0.1426], ["O", "4e", 0.1995, 0.1687, 0.9659], ["O", "4e", 0.255, 0.6961, 0.8158], ["O", "4e", 0.2953, 0.6498, 0.5167], ["O", "4e", 0.3336, 0.0451, 0.8158], ["O", "4e", 0.382, 0.1584, 0.3549]], "relaxed_in": "r²SCAN+U (U = 3 eV on Cu)", "starting_structure": "a calculated one from the Materials Project"}, "ground_state": {"method": "r²SCAN+U", "program": "dft", "energy_above_hull_meV_per_atom": 0, "magnetic_order": "antiferromagnetic", "kind_of_order_is_decided_in_this_method": false}, "notes_on_the_results": {"notes": ["It isn't an altermagnet, since an inversion takes one spin's atoms to the other's, which makes the two spins' bands the same at every k-point. Of the orders that were searched, the best altermagnet lies within 0.5 meV per Cu of it, which is too close to rank. That compares the best order of each sort on the structure and k-points of the search's rougher runs, and so leaves out what each gains by relaxing.", "The remaining notes are on the crystal's structure and ground state.", "The magnetic order is undecided, since the lowest states are too close to rank with confidence.", "The gap depends on the order: in r²SCAN+U and on the same k-points, another state, with a net moment of 1.0 μB per formula unit, has a gap that is 0.10 eV narrower."]}}